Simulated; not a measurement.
{"formula": "Sr2Ta2O7", "space_group": "Cmcm", "property": "point defect", "of": {"defect": "Sr vacancy", "site": ["Sr", "4c", 0, 0.5533, 0.25]}, "method": {"name": "r²SCAN supercell at one k-point, searched from several starting structures in PBEsol, corrected for its size, and set against HSE06's band edges", "program": "VASP 6.6.1, with our DFT code for the band edges and the permittivity, and pydefect 0.10.1 for the correction"}, "notes": ["The band edges are HSE06's, by our DFT code, 4.4 eV apart. Aligned by the mean electrostatic potential, HSE06's valence-band top lies 0.72 eV below r²SCAN's, and its conduction-band bottom 0.26 eV above r²SCAN's, whose gap is 3.46 eV with the supercell's settings. These values leave out spin–orbit coupling, which narrows the ground state's gap by 0.05 eV. Unless it is said below, a deep level stays put while those edges move, so its depth changes by that edge's shift.", "At a charge of 0 or above, the vacancy's holes can bond the anions around it in many ways. So further starting structures brought those anions together, or moved one towards the empty site. The most promising new structures, if any, were also relaxed in r²SCAN, and count where it finds them clearly lower. A still lower one isn't ruled out.", "Only the nearest neighbours are listed, so longer bonds may be left out.", "The remaining notes are on the crystal's structure and ground state.", "In a wide-gap oxide of Ti, V, Nb, Ta, Mo or W, the gap in r²SCAN is typically 0 to 15% below the measured edge of absorption, by our tests."], "caution": "Some of these results are doubtful; see the notes after them.", "structure": {"cell": {"a": 3.958, "b": 27.316, "c": 5.702}, "sites": [["Sr", "4c", 0, 0.2865, 0.25], ["Sr", "4c", 0, 0.5533, 0.25], ["Ta", "4c", 0, 0.1597, 0.25], ["Ta", "4c", 0, 0.945, 0.25], ["O", "4a", 0, 0, 0], ["O", "4c", 0, 0.453, 0.25], ["O", "4c", 0, 0.6493, 0.25], ["O", "8f", 0, 0.0992, 0.0079], ["O", "8f", 0, 0.2063, 0.0119]], "relaxed_in": "r²SCAN", "starting_structure": "a calculated one from the Materials Project"}, "values": {"stable_charges": null, "transition_levels": null, "formation_energy_with_fermi_level_at_valence_band_top_eV": null, "formation_energy_with_fermi_level_in_mid_gap_eV": null}, "ground_state": {"method": "r²SCAN", "program": "our DFT code", "energy_above_hull_meV_per_atom": 0, "magnetic_order": "none"}, "notes_on_the_results": {"notes": ["Charges from +2 to −2 were calculated, in a supercell of 88 atoms whose images lie 9.8 Å apart. There, at one mean-value k-point, away from Γ, VASP relaxed 41 defect structures with PBEsol, and then, with r²SCAN, the best at each charge that the defect held. A relaxation stops, often at its first step in the second functional, once it is predicted to gain under 4 meV more in the first or 8 meV in the second, and that gain is counted. One that runs out of steps may have up to 50 meV left. The size correction (after Kumagai and Oba) uses a static permittivity taken as 19 to 151 by axis. In our DFT code's perturbation theory with r²SCAN a polar vibration is too near zero in frequency to fix the permittivity, and that vibration is taken as real and very soft. Of two sites it is on the one that is lowest at a charge of −2, by 1.36 eV in PBEsol. Its other charges were started only there, and on another site its levels may differ.", "The defect's levels aren't settled, since the perfect crystal itself gains by the distortion that the defect sets off.", "What follows is what came out all the same, and none of it is settled. Started from the distortion around one of the defect's states, the perfect supercell falls by 0.10 eV in PBEsol, and each state's energy may hold a gain of that kind. As the Fermi level rises through the gap, the defect's charge goes from +2 to −1, then −2. (+2/−1) lies 0.54 eV above the valence-band top and 3.90 eV below the conduction-band bottom. It takes more than one electron at once, but there the charge +1 lies 0.07 eV higher and 0 lies 0.03 eV higher, so near that a negative U isn't shown. (−1/−2) lies 0.66 eV above the valence-band top and 3.77 eV below the conduction-band bottom: its hole traps itself on a single O (one with 3 Sr and 2 Ta neighbours). That comes from the closed shell's own orbital, counted from the band edge, which avoids the self-interaction that spreads such a carrier. This level moves with that edge, so HSE06's shift is no part of its depth.", "At a charge of −2, its 12 nearest O (at first 2.62 to 2.86 Å away) move by up to 0.2 Å outwards and 0.1 Å inwards. At a charge of +2, one O atom nearby moves 1.2 Å, and then has 1 O at 1.52 Å, while one other O atom moves 1.1 Å, and 4 atoms have between them formed 2 O–O bonds of 1.52 Å. At a charge of −1 the defect has the trapped hole. 64% of its orbital is on one O, with 22% in all on two more O nearby. The first O's 2 bonds to Ta, of 2.05 Å, lengthen by 0.10 Å, and its 3 bonds to Sr, of 2.69 to 2.97 Å, lengthen by between 0.02 and 0.18 Å. Farther out, one O at 2.68 Å moves most, by 0.28 Å.", "At a charge of 0 it can rearrange, but the best such structure that was found misses being stable by 0.03 eV where it comes nearest: one O atom nearby moves 1.2 Å, and then has 1 O at 1.51 Å.", "Formation energy, not settled: 0.79 eV with the Fermi level in mid-gap (2.95 eV at the valence-band top and −3.65 eV at the conduction-band bottom), under the conditions of growth that favour the defect most, with a chemical potential, counted from the element at 0 K, of −5.87 eV for Sr, in equilibrium with O₂ gas at 1000 K and 1 bar and solid SrTa₂O₆ from the Materials Project. Under the conditions that favour it least, it costs 3.95 eV more. Where the energy is below zero, the defect would form until it had moved the Fermi level.", "At a charge of −1 the defect can capture an electron from the conduction-band bottom, which frees 3.77 eV. Its luminescence isn't settled, since its levels aren't, so these numbers are only for information. The atoms then move, by 3.7 amu^½ Å in mass-weighted distance, and give 1.28 eV to phonons, so the emission peaks at 2.49 eV. Of that relaxation, 0.39 eV is the correction for the cell's size, mostly for the ions' polarisation beyond it. The motion and its forces are only those within the cell. By the forces that set off that motion, the phonons' mean energy is 54 meV, and so the Huang–Rhys factor is 24. That makes the band 0.62 eV wide at half its height in the cold, and 0.70 eV at 300 K. The two states' parabolas cross 1.2 eV up, which is the classical barrier to capture without light. Any error in HSE06's gap passes into these energies."], "on_the_method": {"known_error": "This sort of defect wasn't checked systematically, but donors' levels deeper than 0.1 eV were 0.4 eV from measured ones on average, and anion vacancies' 0.6 eV; formation energies were 0.5 eV off for Schottky and Frenkel pairs, nearly all in halides, and a like calculation of neutral oxygen vacancies was 0.8 eV off."}}, "run_times": {"this_property": ["Our DFT code, r²SCAN single point (22 atoms, 40 k-points): 14 s on 4 vCPUs (Intel Xeon 6975P-C).", "Our DFT code, HSE06 single point with band energies (22 atoms, 36 k-points, bands at 4 k-points): 1.8 min on 16 vCPUs (Intel Xeon).", "Our DFT code, r²SCAN single point with band energies (22 atoms, 100 k-points, bands at 4 k-points): 21 s on 4 vCPUs (Intel Xeon 6975P-C).", "Our DFT code, r²SCAN DFPT Γ-point phonons, permittivity and Born charges with their ground state (22 atoms, 40 k-points, further k-points of its own for the field's response): 70 s on 16 vCPUs (AMD EPYC).", "Our DFT code, r²SCAN DFPT Γ-point phonons with their ground state (22 atoms, 189 k-points): 1.9 min on 16 vCPUs (AMD EPYC).", "pydefect, finite-size charge corrections, 39 runs: 2 to 6 s each on 4 vCPUs, summing to 2.0 min.", "Its runs, timed or not, include those on the perfect crystal, and any on an element, but not those behind its hull of competing phases."]}}